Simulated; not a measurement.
{"formula": "AgZnInTe3", "space_group": "Cm", "property": "point defect", "of": {"defect": "In on Zn's site"}, "method": {"name": "HSE06 supercell at one k-point, with the atoms held where r²SCAN+rVV10 left them after a search in PBEsol, and corrected for its size", "program": "VASP 6.6.1, with our DFT code for the band gap and the permittivities, and pydefect 0.10.1 for the correction", "known_error": "This sort of defect wasn't checked systematically, but donors' levels deeper than 0.1 eV were 0.3 eV from measured ones on average, and anion vacancies' 0.5 eV."}, "notes": ["Charges from +1 to −3 were calculated, in a supercell of 48 atoms whose images lie 10.9 Å apart. There, at one mean-value k-point, away from Γ, VASP relaxed 20 defect structures with PBEsol, and then, with r²SCAN+rVV10, the best at each charge that the defect held. A relaxation stops, often at its first step in the second functional, once it is predicted to gain under 4 meV more in the first or 8 meV in the second, and that gain is counted. One that runs out of steps may have up to 50 meV left. The size correction (after Kumagai and Oba) uses a static permittivity of 11.3 to 12.0 by axis.", "Only the nearest neighbours are listed, so longer bonds may be left out.", "A shallow level's depth isn't the hybrid's own, since the model takes its mass and permittivity from the study in r²SCAN.", "The remaining notes are on the crystal's structure and ground state.", "r²SCAN+rVV10 puts Cu's and Ag's filled d levels too high, so such a compound's gap is typically 0.6 to 1.1 eV too narrow, and can close.", "With spin–orbit coupling a gap in r²SCAN+rVV10 is usually too narrow, so it needn't be nearer the real one than the gap without."], "caution": "Some of these results are doubtful; see the notes after them.", "values": {"host_band_gap_eV": 1.02, "stable_charges": [1, 0], "transition_levels": [{"charges": "+1/0", "above_valence_band_eV": 1.01, "below_conduction_band_eV": 0.01, "kind": "shallow donor"}]}, "structure": {"cell": {"a": 14.823, "b": 4.45, "c": 6.367, "beta": 115.52}, "sites": [["Ag", "2a", 0, 0, 0], ["Zn", "2a", 0.3389, 0, 0.3382], ["In", "2a", 0.6688, 0, 0.6552], ["Te", "2a", 0.1746, 0, 0.9364], ["Te", "2a", 0.4945, 0, 0.2489], ["Te", "2a", 0.8377, 0, 0.5656]], "relaxed_in": "r²SCAN+rVV10", "starting_structure": "a calculated one, made by putting other elements into a structure from the Materials Project or the Crystallography Open Database and relaxing it with the learned potential PET-OMat"}, "ground_state": {"method": "r²SCAN+rVV10", "program": "our DFT code", "energy_above_hull_meV_per_atom": 14, "magnetic_order": "none"}, "notes_on_the_results": {"notes": ["VASP then ran HSE06 on three of the defect's structures and on the perfect cell, with the atoms held. Those are the states that were stable in r²SCAN or might become so, and the hybrid hasn't tested any other charge. The valence-band top is the perfect cell's highest level, moved by r²SCAN's step from its k-point to the true top, and the gap of 1.0 eV is HSE06's by our DFT code. These values leave out spin–orbit coupling, which narrows the ground state's gap by 0.12 eV.", "As the Fermi level rises through the gap, the defect's charge goes from +1 to 0. (+1/0) is shallow: no deeper state of its electron was found, and a hydrogen-like model with a calculated band mass of 0.11 free-electron masses binds it by roughly 0.011 eV. No negative state was found to be stable in the gap (though the crossing (+1/−1) lies only 0.36 eV inside the conduction band).", "Counting from the valence-band top, the study from r²SCAN+rVV10's energies, in the same gap, has (+1/0) shallow, about 0.011 eV from the conduction-band bottom by a hydrogen-like model.", "At a charge of +1, it has 4 Te at 2.78 to 2.83 Å, where Zn had 4 Te at 2.60 to 2.67 Å.", "At a charge of −3 at least one starting structure didn't settle, or rearranged the whole cell, and is left out."]}, "run_times": {"this_property": ["Our DFT code, r²SCAN single point, 2 runs (6 atoms): 9 s (48 k-points) and 20 s (192 k-points) on 4 vCPUs (AMD EPYC).", "Our DFT code, r²SCAN single point with band energies (6 atoms, 135 k-points, bands at 164 k-points): 15 s on 16 vCPUs (AMD EPYC).", "Our DFT code, r²SCAN single point with band energies, 2 runs (6 atoms, 135 k-points): 21 s (bands at 16 k-points) and 30 s (bands at 4 k-points) on 4 vCPUs (AMD EPYC).", "Our DFT code, HSE06 single point with band energies (6 atoms, 72 k-points, bands at 1 k-point): 72 s on 16 vCPUs (AMD EPYC).", "Our DFT code, HSE06 single point (6 atoms, 72 k-points): 63 s on 16 vCPUs (AMD EPYC).", "Our DFT code, r²SCAN DFPT Γ-point phonons, permittivity and Born charges with their ground state (6 atoms, 192 k-points, further k-points of its own for the field's response): 1.7 min on 16 vCPUs (AMD EPYC).", "pydefect, finite-size charge corrections, 30 runs: 2 to 3 s each on 4 vCPUs (AMD EPYC), summing to 69 s.", "Its runs, timed or not, include those on the perfect crystal, and the semilocal search for the defect's structures."]}}